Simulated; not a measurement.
{"material": "amorphous Zr₉₄Nb₆ oxide", "family": "optical oxide films and glasses", "design": {"base": "Zr", "second": "Nb", "second_percent": 6, "third": null, "third_percent": 0, "fourth": null, "fourth_percent": 0}, "nominal_atomic_percent": {"Nb": 1.98, "O": 67.0, "Zr": 31.02}, "method": "One cell of this glass, which learned potentials quenched from the melt and DFT then relaxed. One cell's values scatter about the glass's. Springs kept the hot anions from pairing. So fast a quench leaves more disorder than a real glass has, and the composition may really crystallise or unmix. VASP then calculated the cells in r²SCAN+rVV10 at one k-point, without spin. A cell counts as relaxed if no force is over 0.15 eV/Å. A learned potential proposes how the ions follow a strain or a field, and directions in which it slides are pinned. That can leave one cell's modulus a fifth too high. The moduli are Voigt's averages, an upper bound. Neighbours are counted within 1.32 times the cation's usual distance to its three nearest anions, and their means are over the cations. The mean bond length averages each kind of bond's median. The formation energy is from the elements' crystals and molecules, whose runs had their own cutoff and k-meshes, with no correction. The electrons' responses are plain r²SCAN's. The spectrum is of independent electrons on a finer mesh, with the empty bands raised by HSE06's shift. Tauc's line is fitted where α is 30,000 to 200,000 per cm, and no gap is given where it ends well below the cells' lowest transitions. The index is at 633 nm, from ε∞ in a finite field, with that spectrum's dispersion.", "check_against_measurements": {"summary": "Against measurements on dense films and bulk glasses of oxides and oxynitrides, this method's mean error, and its root-mean-square error in a change, were: density 1% low and 5% (45 cases); Young's modulus 18% low and 21% (29 cases); index 1% high and 3% (34 cases); dielectric constant κ 3% low and 37% (76 cases); Tauc gap 13% low and 23% (31 cases, and 1 with no value). Over amorphous materials of all sorts, they were 1% high and 2% for 50 bond lengths, and 1% high and 13% for 53 coordination numbers. No formation energy or thermal conductivity was compared.", "properties": {"density": {"bar": "met", "least_change_taken_as_resolved": "12%"}, "Young's modulus": {"bar": "missed, with an error in a change of 21% (23% among films), against a bar of 11% and 64% for predicting no change", "least_change_taken_as_resolved": "26%"}, "refractive index": {"bar": "missed, with an error in a change of 4.1% among films, against a bar of 3.5% and 19% for predicting no change", "least_change_taken_as_resolved": "7%"}, "dielectric constant κ": {"bar": "missed, with an error in a change of 37% (45% among films), against a bar of 15% and 90% for predicting no change", "least_change_taken_as_resolved": "57%"}, "Tauc gap": {"bar": "missed, with an error in a change of 23%, against a bar of 9% and 39% for predicting no change", "least_change_taken_as_resolved": "26%"}, "mean bond length": {"bar": "missed, with an error in a change of 2.7% among films, against a bar of 2% and 22% for predicting no change", "least_change_taken_as_resolved": "4%"}, "mean coordination number": {"bar": "missed, with an error in a change of 13% (15% among films), against a bar of 10% and 69% for predicting no change", "least_change_taken_as_resolved": "17%"}}}, "known_limit": "In the comparison with measurements, five of nine films with much La or Zr had a calculated κ of 1.6 to 1.8 times the measured one, though two of LaLuO₃ had a third too little. So a rise in κ that comes from adding either may not be real.", "atoms_in_the_cell": {"Nb": 2, "O": 67, "Zr": 31}, "density_g_per_cm3": 5.372, "youngs_modulus_gpa": 141.187, "mean_coordination": 6.424, "mean_bond_length_angstrom": 2.122, "formation_energy_ev_per_atom": -3.591, "static_dielectric_constant": 22.515, "refractive_index": 2.185, "tauc_gap_ev": 4.717, "bulk_modulus_gpa": 128.514, "shear_modulus_gpa": 53.606, "electronic_dielectric_constant": 4.603, "hse06_gap_between_levels_at_gamma_ev": 4.436, "failures": [], "structure_from_the_learned_potential": {"cubic_cell_side_angstrom": 10.816, "positions_angstrom": {"Nb": [[6.547, 1.334, 6.36], [2.934, 5.506, 0.392]], "O": [[5.391, 8.288, 5.661], [10.131, 10.404, 4.161], [6.869, 1.306, 0.548], [2.51, 10.149, 7.809], [0.023, 9.715, 7.933], [10.637, 8.173, 5.379], [0.06, 4.808, 6.561], [7.789, 4.303, 8.496], [1.558, 0.316, 3.374], [2.433, 1.635, 6.255], [4.064, 5.767, 9.646], [5.035, 5.16, 5.747], [2.684, 4.302, 7.624], [2.879, 6.528, 6.02], [0.075, 2.825, 4.324], [8.314, 9.398, 7.494], [7.672, 0.206, 5.36], [10.405, 0.981, 6.554], [1.757, 3.96, 10.214], [8.528, 7.086, 8.401], [3.316, 3.944, 1.406], [7.826, 6.092, 5.782], [7.349, 4.171, 0.288], [4.861, 6.064, 3.301], [1.771, 8.856, 1.789], [9.366, 7.243, 0.021], [6.036, 6.366, 7.928], [0.87, 6.938, 7.663], [1.593, 6.582, 10.058], [4.815, 2.509, 10.668], [8.023, 8.563, 5.088], [8.022, 9.748, 10.191], [6.547, 6.702, 10.795], [2.813, 9.445, 5.021], [5.832, 8.988, 8.244], [8.098, 3.054, 5.937], [3.324, 8.954, 10.162], [0.419, 8.909, 10.237], [2.47, 4.466, 4.1], [10.399, 5.627, 4.046], [9.548, 0.029, 1.534], [0.249, 2.862, 8.152], [4.734, 8.717, 3.043], [4.988, 0.782, 7.546], [1.871, 7.275, 3.898], [10.232, 7.996, 2.668], [8.625, 2.233, 2.933], [3.996, 6.998, 1.035], [5.454, 2.76, 5.697], [3.978, 2.089, 3.501], [8.829, 2.226, 10.104], [1.388, 5.832, 1.629], [3.579, 0.613, 1.235], [7.317, 1.572, 7.989], [0.831, 1.237, 10.18], [7.412, 8.574, 2.61], [0.883, 2.471, 1.667], [2.862, 1.721, 8.97], [5.618, 8.987, 0.595], [9.898, 4.245, 1.524], [5.359, 3.732, 8.128], [3.653, 7.772, 8.007], [7.653, 5.943, 2.743], [5.039, 0.023, 5.27], [6.239, 0.198, 2.705], [5.979, 3.519, 2.703], [10.091, 4.848, 9.73]], "Zr": [[10.104, 2.962, 6.183], [8.211, 5.732, 9.911], [1.037, 0.892, 8.169], [3.051, 0.718, 4.616], [6.007, 7.193, 1.888], [10.468, 2.976, 10.618], [0.351, 7.486, 0.887], [2.67, 2.207, 0.13], [0.89, 6.427, 5.589], [4.335, 9.665, 7.034], [7.191, 7.766, 6.935], [6.412, 9.655, 4.186], [9.359, 8.781, 9.251], [0.962, 9.137, 3.687], [4.45, 4.096, 4.024], [1.753, 8.454, 8.75], [8.01, 3.941, 2.18], [3.657, 9.414, 1.239], [3.839, 2.562, 7.521], [6.844, 2.684, 9.714], [0.867, 4.982, 8.521], [6.865, 4.523, 6.706], [5.067, 7.77, 9.723], [8.879, 7.082, 3.888], [5.296, 1.818, 1.768], [7.683, 10.366, 1.178], [10.362, 1.212, 2.907], [4.086, 5.77, 7.511], [9.607, 9.954, 6.091], [0.835, 4.258, 2.915], [3.801, 7.407, 4.435]]}}, "structure_relaxed_by_dft": {"cubic_cell_side_angstrom": 10.809, "positions_angstrom": {"Nb": [[6.568, 1.382, 6.328], [2.96, 5.481, 0.408]], "O": [[5.397, 8.306, 5.662], [10.162, 10.413, 4.182], [6.851, 1.287, 0.53], [2.529, 10.144, 7.83], [0.048, 9.705, 7.923], [10.615, 8.157, 5.366], [0.05, 4.798, 6.565], [7.772, 4.297, 8.475], [1.57, 0.297, 3.33], [2.412, 1.619, 6.238], [4.075, 5.757, 9.649], [5.012, 5.219, 5.721], [2.675, 4.299, 7.621], [2.851, 6.534, 6.044], [0.051, 2.811, 4.345], [8.326, 9.386, 7.504], [7.672, 0.209, 5.361], [10.38, 0.991, 6.579], [1.782, 3.961, 10.222], [8.505, 7.069, 8.398], [3.385, 3.92, 1.401], [7.817, 6.101, 5.769], [7.3, 4.171, 0.283], [4.854, 6.045, 3.281], [1.792, 8.825, 1.79], [9.376, 7.219, 0.015], [6.026, 6.372, 7.921], [0.842, 6.939, 7.666], [1.611, 6.571, 10.055], [4.808, 2.484, 10.623], [8.022, 8.579, 5.096], [8.029, 9.717, 10.164], [6.557, 6.708, 10.787], [2.818, 9.441, 5.015], [5.835, 9.004, 8.246], [8.035, 3.028, 5.92], [3.336, 8.944, 10.169], [0.435, 8.897, 10.243], [2.453, 4.466, 4.096], [10.377, 5.624, 4.035], [9.489, 10.806, 1.56], [0.242, 2.862, 8.175], [4.735, 8.692, 3.059], [4.996, 0.814, 7.541], [1.881, 7.257, 3.907], [10.242, 7.993, 2.66], [8.635, 2.25, 2.914], [4.012, 7.002, 1.024], [5.41, 2.798, 5.68], [3.974, 2.089, 3.487], [8.809, 2.229, 10.118], [1.421, 5.805, 1.637], [3.582, 0.614, 1.24], [7.323, 1.559, 7.975], [0.833, 1.227, 10.182], [7.419, 8.563, 2.626], [0.855, 2.477, 1.672], [2.853, 1.719, 8.951], [5.639, 8.993, 0.616], [9.884, 4.282, 1.49], [5.334, 3.75, 8.098], [3.662, 7.767, 8.009], [7.649, 5.948, 2.736], [5.046, 0.062, 5.268], [6.213, 0.204, 2.706], [5.999, 3.503, 2.722], [10.086, 4.837, 9.708]], "Zr": [[10.072, 2.961, 6.2], [8.212, 5.714, 9.911], [1.039, 0.882, 8.16], [3.042, 0.712, 4.588], [6.012, 7.177, 1.895], [10.463, 2.967, 10.594], [0.37, 7.462, 0.888], [2.669, 2.184, 0.114], [0.879, 6.418, 5.593], [4.346, 9.694, 7.045], [7.184, 7.785, 6.936], [6.399, 9.659, 4.189], [9.373, 8.752, 9.24], [0.977, 9.118, 3.682], [4.446, 4.083, 4.014], [1.763, 8.441, 8.752], [8.002, 3.953, 2.168], [3.669, 9.405, 1.253], [3.826, 2.561, 7.491], [6.824, 2.668, 9.694], [0.874, 4.985, 8.521], [6.84, 4.554, 6.694], [5.071, 7.759, 9.72], [8.867, 7.11, 3.882], [5.291, 1.826, 1.756], [7.626, 10.323, 1.15], [10.349, 1.195, 2.88], [4.078, 5.769, 7.518], [9.609, 9.95, 6.088], [0.787, 4.257, 2.935], [3.811, 7.37, 4.463]]}}, "run_times": ["melt and quench on the learned potential PET-MAD-S 1.6 (with VASP's single points, to correct its pressure), 6 runs (100 atoms): 5,667 to 8,609 s each on 4 vCPUs (AMD EPYC).", "r²SCAN+rVV10 relaxation in VASP, 6 runs (100 atoms): 278 to 1,857 s each on 16 vCPUs (AMD EPYC, Intel Xeon).", "r²SCAN response to a field in VASP, 4 runs (100 atoms): 2,115 to 2,640 s each on 16 vCPUs (AMD EPYC, Intel Xeon).", "r²SCAN+rVV10 force constants in VASP, 4 runs (100 atoms): 465 to 1,065 s each on 16 vCPUs (AMD EPYC, Intel Xeon).", "r²SCAN+rVV10 elastic constants in VASP, 6 runs (100 atoms): 738 to 1,284 s each on 16 vCPUs (AMD EPYC, Intel Xeon).", "HSE06 levels in VASP, 4 runs (100 atoms): 183 to 360 s each on 16 vCPUs (AMD EPYC, Intel Xeon).", "r²SCAN optical spectrum in VASP, 4 runs (100 atoms): 673 to 1,058 s each on 16 vCPUs (AMD EPYC, Intel Xeon)."]}